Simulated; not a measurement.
{"formula": "CuOsF6", "space_group": "P-31c", "property": "Bader charges", "method": {"name": "r²SCAN+U (U = 3 eV on Cu), with Bader's analysis of the density", "program": "our DFT code", "known_error": "In our tests on over 100 crystals, our DFT code's and VASP's mean charges of an element differed by 0.01 e in the median, and by about 0.3 e at most, in perchlorates, where our DFT code's match a calculation with all the electrons."}, "notes": ["A Bader charge is not an oxidation state: in a salt it's usually smaller, and in an alloy it also counts how the atoms share the space.", "Our own script averages the atoms' charges, and gives any maximum of the density on a bond between two like atoms of a non-metal or metalloid to those atoms.", "The values leave out spin–orbit coupling.", "The remaining notes are on the crystal's structure and ground state.", "The ground state's two gaps alone don't show whether spin–orbit coupling has inverted the bands.", "With spin–orbit coupling a gap in r²SCAN+U is usually too narrow, unless the bands are inverted, so it needn't be nearer the real one than the gap without.", "The magnetic orders were compared without spin–orbit coupling, which is strong on Os, and can change which is lowest.", "r²SCAN+U can choose the wrong magnetic order, or give one to a crystal that really has none."], "caution": "The crystal's structure or ground state is in some doubt; see the notes after the results.", "values": {"mean_charges_e": {"Cu": 1.06, "Os": 2.66, "F": -0.62}, "mean_basin_volumes_Å3": {"Cu": 11.1, "Os": 10.7, "F": 13.6}}, "structure": {"cell": {"a": 4.999, "c": 9.574}, "sites": [["Cu", "2c", "1/3", "2/3", 0.25], ["Os", "2b", 0, 0, 0], ["F", "12i", 0.0054, 0.3117, 0.1164]], "relaxed_in": "r²SCAN+U (U = 3 eV on Cu)", "starting_structure": "a calculated one from the Alexandria database"}, "ground_state": {"method": "r²SCAN+U", "program": "our DFT code", "energy_above_hull_meV_per_atom": 29, "magnetic_order": "ferromagnetic"}, "notes_on_the_results": {"notes": ["The remaining notes are on the crystal's structure and ground state.", "Another structure of this formula, one from Alexandria in space group P-1, lies 5 meV per atom below the crystal.", "The crystal has moments on Os, which has no U, and in our tests on such compounds the gap in r²SCAN+U was typically a third of HSE06's."]}, "run_times": {"this_property": ["Our DFT code, r²SCAN+U single point with Bader charges (16 atoms, 256 k-points, spin-polarised): 19 s on 16 vCPUs (AMD EPYC)."]}}